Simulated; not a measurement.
{"formula": "Rb2ReF6", "space_group": "P-3m1", "property": "effective masses", "method": {"name": "r²SCAN without spin–orbit coupling or phonons, as the bare bands' conductivity masses, averaged over each edge's carriers at 300 K", "program": "The DFT code and BoltzTraP2 26.3.1"}, "notes": ["A carrier's mass is the harmonic mean over directions.", "The distance to the next band is the least at one k-point, among the states within 0.1 eV of the edge.", "The masses are averaged over magnetic domains.", "Spin–orbit coupling on its heavy atoms can change the masses markedly.", "The moments are held in their order, which a real crystal may have lost at 300 K. Another order, even of nearly the same energy, can halve or double a heavy mass.", "Values are capped at 50 mₑ. A heavier mass is only rough, and the interpolation's noise can make it far too light.", "The remaining notes are on the crystal's structure and ground state.", "With spin–orbit coupling a gap in r²SCAN is usually too narrow, so it needn't be nearer the real one than the gap without.", "The magnetic orders were compared without spin–orbit coupling, which is strong on Re, and can change which is lowest.", "r²SCAN can choose the wrong magnetic order, or give one to a crystal that really has none."], "caution": "Some of these results are doubtful; see the notes after them.", "values": {"electron_mass_mₑ": 31, "electron_masses_by_direction_mₑ": {"in the ab plane": 22, "along c": "over 50"}, "electron_density_of_states_mass_mₑ": 21, "effective_density_of_conduction_states_at_300_K_per_cm3": 2.4e+21, "distance_to_the_next_conduction_band_of_its_spin_eV": 0.0, "hole_mass_mₑ": 31, "hole_masses_by_direction_mₑ": {"in the ab plane": 21, "along c": "over 50"}, "hole_density_of_states_mass_mₑ": 26, "effective_density_of_valence_states_at_300_K_per_cm3": 3.3e+21, "distance_to_the_next_valence_band_of_its_spin_eV": 0.0}, "structure": {"cell": {"a": 6.024, "c": 4.723}, "sites": [["Rb", "2d", "1/3", "2/3", 0.2935], ["Re", "1a", 0, 0, 0], ["F", "6i", 0.1586, 0.8414, 0.7762]], "relaxed_in": "r²SCAN", "starting_structure": "a calculated one from the Materials Project"}, "ground_state": {"method": "r²SCAN", "program": "dft", "energy_above_hull_meV_per_atom": 0, "magnetic_order": "antiferromagnetic"}, "notes_on_the_results": {"notes": ["Electrons: 21.9 mₑ in the ab plane and 240 along c, with a harmonic mean of 31.4. Their density-of-states mass, with all bands and valleys, is 20.7 mₑ. At the edge's own wavevector, the next band of its spin lies 0.05 eV higher. Among the states within 0.1 eV of the edge, that vertical distance falls to zero.", "Holes: 21.2 mₑ in the ab plane and over 1000 along c, with a harmonic mean of 31.4. Their density-of-states mass, with all bands and valleys, is 25.9 mₑ. At the edge's own wavevector, the next band of its spin lies 0.06 eV lower. Among the states within 0.1 eV of the edge, that vertical distance falls to zero.", "The magnetic cell is twice as large as the crystal's primitive cell. That folds the bands, so the next band can be the same one, brought from another wavevector.", "The interpolation failed our checks on a uniform k-mesh of 180 points, so these masses are from one of 540, with any finer points near the band edges.", "The remaining notes are on the crystal's structure and ground state.", "Without a U, the gap in r²SCAN of a compound with moments on an open d shell can be several times too narrow."], "on_the_method": {"known_error": "We have no test on magnets or on bands as narrow as its electrons' and holes', whose masses depend strongly on the functional, and whose real carriers often hop as small polarons."}}, "run_times": {"this_property": ["r²SCAN single point with band energies, 9 runs (18 atoms, 144 k-points, spin-polarised): from 13 s (bands at 1 k-point) to 70 s (bands at 320 k-points) on 16 vCPUs, summing to 6.4 min.", "BoltzTraP2, band interpolation and Boltzmann transport, 2 runs (18 atoms, 12 bands): 4 s (181 irreducible k-points) and 8 s (907 irreducible k-points) on 4 vCPUs (AMD EPYC).", "Together these used 1.7 vCPU-hours."]}}